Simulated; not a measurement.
{"formula": "BiInTe3", "space_group": "P2_1/m", "property": "effective masses", "method": {"name": "r²SCAN+rVV10 without spin–orbit coupling or phonons, as the bare bands' conductivity masses, averaged over each edge's carriers at 300 K", "program": "The DFT code and BoltzTraP2 26.3.1", "known_error": "In our tests on two lead chalcogenides, of whose gaps spin–orbit coupling takes much, masses without it were about four times the measured ones or more."}, "notes": ["A carrier's mass is the harmonic mean over directions.", "The distance to the next band is the least at one k-point, among the states within 0.1 eV of the edge.", "Coordinates of k are in the reciprocal axes of the conventional cell.", "The remaining notes are on the crystal's structure and ground state.", "The ground state's two gaps alone don't show whether spin–orbit coupling has inverted the bands.", "Without spin–orbit coupling, the gap in r²SCAN+rVV10 of a compound of Pb, Bi or Po can be far wider than the real one, as it is in PbTe and Bi₂Te₃.", "With spin–orbit coupling a gap in r²SCAN+rVV10 is usually too narrow, unless the bands are inverted, so it needn't be nearer the real one than the gap without."], "caution": "Some of these results are doubtful; see the notes after them.", "values": {"electron_mass_mₑ": 0.25, "electron_masses_by_direction_mₑ": {"at 4° from the normal to the bc plane": 0.13, "along b": 0.26, "at 4° from c": 1.8}, "electron_density_of_states_mass_mₑ": 0.51, "effective_density_of_conduction_states_at_300_K_per_cm3": 9e+18, "conduction_bottom_at": "near k = (0, 0, 0.11)", "distance_to_the_next_conduction_band_eV": 0.45, "hole_mass_mₑ": 0.78, "hole_masses_by_direction_mₑ": {"along b": 0.28, "along a": 3.7, "along c": 30}, "hole_density_of_states_mass_mₑ": 2.0, "effective_density_of_valence_states_at_300_K_per_cm3": 6.9e+19, "valence_top_at": "zone-boundary point k = (0, 0, 0.5)", "distance_to_the_next_valence_band_eV": 0.28}, "structure": {"cell": {"a": 8.136, "b": 4.28, "c": 11.215, "beta": 89.6}, "sites": [["Bi", "2e", 0.2075, 0.25, 0.4351], ["In", "2e", 0.4416, 0.25, 0.8756], ["Te", "2e", 0.0151, 0.25, 0.6734], ["Te", "2e", 0.5078, 0.25, 0.6381], ["Te", "2e", 0.7371, 0.25, 0.0193]], "relaxed_in": "r²SCAN+rVV10", "starting_structure": "a calculated one from the Alexandria database"}, "ground_state": {"method": "r²SCAN+rVV10", "program": "dft", "energy_above_hull_meV_per_atom": 109, "magnetic_order": "none"}, "notes_on_the_results": {"notes": ["Spin–orbit coupling, which is left out, takes much of HSE06's gap, so the real masses may be far from these, and even several times lighter.", "Spin–orbit coupling may invert these bands, which would make these masses false.", "The remaining notes are on the crystal's structure and ground state.", "Started from a learned potential's guess instead, DFT relaxes the crystal into another form, with space group P2_1/m and 39.40 Å³ per atom, which is 39 meV per atom lower.", "Another structure of this formula, one built by analogy in space group P2_1/m too but with its atoms arranged differently, lies 77 meV per atom below the crystal."]}, "run_times": {"this_property": ["r²SCAN+rVV10 single point with band energies, 6 runs (10 atoms, 60 k-points): from 10 s (bands at 44 k-points) to 24 s (bands at 320 k-points) on 16 vCPUs (AMD EPYC), summing to 1.8 min.", "r²SCAN+rVV10 single point with band energies (10 atoms, 60 k-points, bands at 1 k-point): 12 s on 4 vCPUs (AMD EPYC).", "BoltzTraP2, band interpolation and Boltzmann transport (10 atoms, 4 bands, 750 irreducible k-points): 20 s on 4 vCPUs (Intel Xeon).", "Together these used 30 vCPU-minutes."]}}